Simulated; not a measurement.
{"formula": "CaLa2MoO6", "space_group": "P2_1/c", "property": "orbital make-up of the electronic states", "method": {"name": "r²SCAN+U (U = 2.7 eV on Mo), with Löwdin's projections of the states", "program": "our DFT code", "known_error": "In our tests on eleven compounds of Cr to Ni, VASP's U, which acts on other orbitals than our DFT code's, gave the d states 1 to 9 points more of the valence edge, in one made the lowest empty state another band's, and moved the d states' centre up by up to 0.4 eV and the anion's p down by up to 0.6 in the five where those were compared, while another choice of orbitals often changes a share by 10 to 60% of itself."}, "notes": ["Our DFT code projects the states on free atoms' orbitals, made orthogonal by Löwdin's method, and our own script averages over energy, so counts and shares are approximate.", "A shell's centre is the mean energy of the middle 80% of its filled states, over all its element's atoms, and its marks are the means around their 10% and 90% points. Its count includes its share of the bonds, so a formally empty shell has one too.", "What a shell has below the lowest energy that is counted, as in the 2s bands of N, O and F, is left out, so its count can be short.", "Energies are from the valence-band top, and states are counted down to −12 eV. A shell may have gaps between its marks, so its centre is a mean and needn't be a level. Weight in a distant band can pull a mark far out, and the centre too.", "The U lowers the filled states of the shell that it acts on and raises the empty ones, so these figures depend on its size.", "The shares of the highest filled and the lowest empty state are means over any states that are degenerate with them. Those within 0.3 eV can differ, since a flatter band nearby can outweigh that state.", "The rest of the states lies in shells that aren't named, such as most elements' outer s, or in no orbital, as between the atoms. Most metals' empty p shells aren't projected on, so their neighbours' counts and shares take in part of that weight.", "The empty d shell of Ca is projected on for the shares, and not for the counts.", "The d shells of Ca and La are wide enough to take in part of the neighbours' states, so their weight in the filled states can be too high.", "The f shell of La is empty in the free atom, so its count is mixed in from other states, and its weight in the filled states depends much on the projection.", "The remaining notes are on the crystal's structure and ground state.", "The gap in r²SCAN+U may be too narrow, but a U on Mo or W can also open a gap in a crystal that is really a metal.", "r²SCAN+U can choose the wrong magnetic order, or give one to a crystal that really has none."], "caution": "The crystal's structure or ground state is in some doubt; see the notes after the results.", "structure": {"cell": {"a": 5.756, "b": 5.966, "c": 10.032, "beta": 125.34}, "sites": [["Ca", "2a", 0, 0, 0], ["La", "4e", 0.2649, 0.0548, 0.7468], ["Mo", "2d", 0.5, 0, 0.5], ["O", "4e", 0.1531, 0.044, 0.2675], ["O", "4e", 0.2628, 0.6866, 0.0585], ["O", "4e", 0.386, 0.2179, 0.0636]], "relaxed_in": "r²SCAN+U (U = 2.7 eV on Mo)", "starting_structure": "a calculated one from the Alexandria database"}, "values": {"filled_shells": {"La 5d": {"electrons_per_atom": 1.2, "centre_eV": -3.79, "lower_mark_eV": -5.1, "upper_mark_eV": -2.2}, "La 4f": {"electrons_per_atom": 0.2, "centre_eV": -2.89, "lower_mark_eV": -4.5, "upper_mark_eV": -1.5}, "Mo 4d": {"electrons_per_atom": 3.7, "centre_eV": -3.71, "lower_mark_eV": -5.5, "upper_mark_eV": -0.1}, "O 2p": {"electrons_per_atom": 4.9, "centre_eV": -3.31, "lower_mark_eV": -5.0, "upper_mark_eV": -2.1}}, "shares_within_0.3_eV_of_the_valence_band_top_percent": {"Mo 4d": 50, "O 2p": 40, "La 5d": 4, "La 4f": 2, "Ca 3d": 1, "the rest": 3}, "shares_within_0.3_eV_of_the_conduction_band_bottom_percent": {"Mo 4d": 70, "O 2p": 19, "La 5d": 4, "La 4f": 2, "Ca 3d": 2, "the rest": 3}, "shares_of_the_highest_filled_state_percent": {"Mo 4d": 46, "O 2p": 46, "La 5d": 4, "La 4f": 1, "Ca 3d": 1, "the rest": 3}, "shares_of_the_lowest_empty_state_percent": {"Mo 4d": 71, "O 2p": 17, "La 5d": 6, "Ca 3d": 2, "La 4f": 1, "the rest": 3}}, "ground_state": {"method": "r²SCAN+U", "program": "our DFT code", "energy_above_hull_meV_per_atom": 1, "magnetic_order": "antiferromagnetic"}, "notes_on_the_results": {"notes": ["The remaining notes are on the crystal's structure and ground state.", "The electrons with a U may settle in several states, and this is the lowest that a search found in this cell."]}, "run_times": {"this_property": ["Our DFT code, r²SCAN+U single point with density of states, 2 runs (40 atoms, 45 k-points, 350-point k-mesh for the density of states, spin-polarised): 6.2 to 11 min each on 16 vCPUs.", "Of these, the runs added for the analysis of the shells (methods run: r²SCAN+U) used 2.8 vCPU-hours.", "Of these, the runs added for the analysis of the band edges (methods run: r²SCAN+U) used 1.7 vCPU-hours.", "A calculation may also rest on runs that weren't added for it."]}}